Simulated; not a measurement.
{"material": "R-3m Bi₄Se₃(0001) on R-3m PdCoO₂(0001)", "family": "joints between two conductors", "design": {"substrate": "PdCoO2", "film": "Bi4Se3", "fit": 1}, "method": "One abrupt interface between two stoichiometric slabs in vacuum, at 0 K, with the film strained to the substrate. Indices are on the axes of each space group's standard setting. Each crystal was relaxed beforehand in r²SCAN+rVV10 in VASP. The learned potential PET-MAD ranked its faces and endings, and with D3 chose the arrangement, and but for magnetic metals and some other magnets set the film's thinning and inner displacements and each slab's far face, which DFT holds as they are. r²SCAN+rVV10 in our DFT code (PAW, 480 eV, dipole correction) relaxed up to 6 Å on each side of the interface, and the same atoms of each slab alone, for up to three pairs of endings. The values are those of the pair with the highest work of separation less the cost of its two cuts, which is the potential's less what the bare slabs gain in DFT.", "check_against_measurements": {"summary": "The works were compared with published values for 30 pairs. The 6 pairs of solid elements, whose values rest on estimated surface energies, were 0.27 J/m² off (root mean square), but the 24 of a metal on a carbide, nitride or boride, mostly measured as liquid drops and then raised by 28% (the median by which the solid metals' calculated surface energies exceed their liquids' measured surface tensions), were 1.3 J/m² too high on average, and their differences hardly beat predicting none (1.15 against 1.26 J/m²). The work functions of 41 faces, nearly all of elements, were 0.31 eV off, and 0.11 eV too low on average. Works between other compounds, and the distance, are unchecked. About a fifth of the library was added after this comparison: most of its magnets, ordered alloys and semimetals, every crystal of over 24 atoms, and those with Pr, Nd or a noble gas.", "properties": {"work of separation": {"bar": "missed, with an error in a change of 1.18 J/m², against a bar of 0.45 and 1.44 for predicting no change", "least_change_taken_as_resolved": "1.45 J/m²"}, "contact potential": {"bar": "missed, with an error in a change of 0.41 eV, against a bar of 0.30 and 0.82 for predicting no change", "least_change_taken_as_resolved": "0.45 eV"}}}, "warnings": ["Nothing tests how far the two crystals would react in time, or whether this interface could be grown. Other faces, endings or oxygen contents can give very different values."], "caution": "Some of these results are doubtful; see the notes after them.", "substrate": {"formula": "PdCoO2", "space_group": "R-3m", "lattice_lengths_A": [2.817, 2.817, 17.74], "face": "(0001)", "cells_in_the_ending": 1, "outer_planes_before_relaxing": "Pd, O at 2.0 Å, Co at 3.0 Å", "on_the_relaxed_bare_face": "each element's outermost atom lies at a depth of 0.0 Å for Pd, 2.0 Å for O and 3.0 Å for Co", "bare_work_function_eV": 4.52}, "film": {"formula": "Bi4Se3", "space_group": "R-3m", "lattice_lengths_A": [4.275, 4.275, 40.73], "face": "(0001)", "cells_in_the_ending": 1, "outer_planes_before_relaxing": "Se, Bi at 1.5 Å", "on_the_relaxed_bare_face": "each element's outermost atom lies at a depth of 0.0 Å for Se and 1.4 Å for Bi", "note": "The lattice lengths are the unstrained crystal's, and the bare levels the strained film's.", "bare_work_function_eV": 5.06}, "fit": "3 cells of Bi₄Se₃(0001) on 7 of PdCoO₂(0001), with [10-10] along [41-50], in 48.1 Å² and 77 atoms; the film is strained by +0.7% and +0.7% in the plane and −0.9% along its normal", "values": {"work_of_separation_J_per_m2": 2.45, "shortest_distance_across_A": 2.39, "contact_potential_eV": 0.54}, "standard_errors": {}, "definitions": {"work_of_separation_J_per_m2": "The energy to part the interface into two relaxed slabs, with the film still strained.", "shortest_distance_across_A": "The shortest distance between an atom of the substrate and one of the film.", "contact_potential_eV": "The film's work function less the substrate's, on the bare faces that join."}, "search": ["the learned potential PET-MAD, with D3's dispersion, relaxed 64 placings of 4 pairs of endings, and has a work of separation of 2.44 J/m² for this one", "PdCoO₂ ends, before relaxing and in one cell of its face, in Pd, O at 2.0 Å, Co at 3.0 Å", "Bi₄Se₃ ends, before relaxing and in one cell of its face, in Se, Bi at 1.5 Å"], "other_endings": ["in the same DFT with Bi₄Se₃ ending in Bi, Bi at 1.7 Å, which ranks 0.26 J/m² behind: contact potential −0.05 eV and work of separation 2.19 J/m², with a bare work function of 4.47 eV for Bi₄Se₃ and Bi–Pd nearest across (its joined cell's furthest atom, of Bi, moved 0.27 Å)", "in the same DFT with PdCoO₂ ending in O, Co at 1.0 Å, O at 1.9 Å and Bi₄Se₃ ending in Bi, Bi at 1.7 Å, which ranks 0.99 J/m² behind: contact potential −3.42 eV and work of separation 1.44 J/m², with a bare work function of 7.89 eV for PdCoO₂, a bare work function of 4.47 eV for Bi₄Se₃ and Bi–O nearest across (its joined cell's furthest atom, of Bi, moved 0.29 Å)"], "bonding": "shortest distance across 2.39 Å (Se–Pd, the film's atom first); contacts within 1.17 times their covalent radii and 0.7 Å of both atoms' shortest: Se–Pd 12.5 per nm² at 2.39–2.51 Å, Bi–Pd 6.2 per nm² at 2.55–2.97 Å", "structure": {"cell_A": [[-1.409, 7.319, 0.0], [-5.634, -4.879, 0.0], [0.0, 0.0, 35.84]], "symbols": "O Co O Pd O Co O Pd O Co O Pd O Co O Pd O Co O Pd O Co O Pd O Co O Pd O Co O Pd O Co O Pd O Co O Pd O Co O Pd O Co O Pd O Co O Pd O Co O Pd Bi Bi Se Bi Se Bi Se Bi Bi Se Bi Se Bi Se Bi Bi Se Bi Se Bi Se", "substrate_atoms": 56, "positions_from_the_learned_potential_A": [[-2.82, -1.62, 6.5], [-4.23, -0.81, 7.37], [-5.63, 0.01, 8.35], [-5.63, 0.0, 10.32], [-5.63, -0.0, 12.31], [-2.82, -1.62, 13.26], [-4.21, -0.79, 14.22], [-4.23, -0.88, 16.26], [-4.22, 0.82, 6.5], [-5.63, 1.63, 7.37], [-5.63, -4.87, 8.35], [-5.63, -4.88, 10.32], [-1.41, 7.32, 12.31], [-4.23, 0.82, 13.26], [-5.66, 1.61, 14.2], [-5.61, 1.65, 16.24], [-1.41, 0.82, 6.5], [-2.82, 1.63, 7.37], [-4.22, 2.45, 8.35], [-4.22, 2.44, 10.32], [-4.23, 2.44, 12.31], [-1.41, 0.82, 13.27], [-2.81, 1.62, 14.22], [-2.87, 1.6, 16.32], [-2.82, 3.26, 6.5], [-4.23, 4.07, 7.37], [-4.22, -2.43, 8.35], [-4.22, -2.44, 10.32], [-4.22, -2.44, 12.31], [-2.82, 3.25, 13.27], [-4.23, 4.08, 14.21], [-4.24, 3.98, 16.28], [-5.63, 3.26, 6.5], [-5.63, -3.25, 7.37], [-1.41, 2.45, 8.35], [-1.41, 2.44, 10.32], [-1.4, 2.44, 12.31], [-5.64, 3.26, 13.27], [-5.63, -3.26, 14.23], [-5.62, -3.19, 16.37], [-5.63, -1.62, 6.5], [-1.41, 4.07, 7.37], [-2.82, 4.89, 8.35], [-2.81, 4.88, 10.32], [-2.82, 4.87, 12.31], [-5.63, -1.63, 13.27], [-1.4, 4.05, 14.21], [-1.45, 4.11, 16.26], [-1.41, 5.7, 6.5], [-1.41, -0.81, 7.37], [-2.82, 0.01, 8.35], [-2.81, 0.0, 10.32], [-2.82, 0.01, 12.31], [-1.42, 5.69, 13.26], [-1.42, -0.81, 14.23], [-1.39, -0.86, 16.33], [-5.06, -2.14, 29.34], [-3.18, -0.51, 27.61], [-1.3, 1.12, 25.06], [-5.06, -2.14, 23.57], [-1.75, 3.56, 21.78], [-1.43, 0.84, 18.44], [-4.75, -1.83, 18.38], [-2.24, 5.99, 29.34], [-6.0, 2.74, 27.61], [-4.12, 4.37, 25.06], [-2.24, 6.0, 23.57], [-3.17, -0.51, 21.77], [-4.18, 4.39, 20.07], [-2.11, 5.19, 18.31], [-3.65, 1.93, 29.34], [-1.77, 3.55, 27.61], [-5.53, 0.3, 25.06], [-3.65, 1.93, 23.57], [-6.03, 2.74, 21.8], [-5.53, 0.3, 20.14], [-4.34, 2.18, 18.22]], "relaxed_positions_A": [[-2.82, -1.62, 6.5], [-4.23, -0.81, 7.37], [-5.63, 0.01, 8.35], [-5.63, 0.0, 10.32], [-5.63, -0.0, 12.32], [-2.82, -1.63, 13.28], [-4.23, -0.82, 14.25], [-4.31, -0.99, 16.3], [-4.22, 0.82, 6.5], [-5.63, 1.63, 7.37], [-5.63, -4.87, 8.35], [-5.63, -4.88, 10.32], [-1.41, 7.3, 12.31], [-4.22, 0.8, 13.29], [-5.66, 1.61, 14.22], [-5.62, 1.6, 16.27], [-1.41, 0.82, 6.5], [-2.82, 1.63, 7.37], [-4.22, 2.45, 8.35], [-4.22, 2.44, 10.32], [-4.22, 2.42, 12.32], [-1.41, 0.81, 13.26], [-2.8, 1.6, 14.25], [-2.87, 1.56, 16.41], [-2.82, 3.26, 6.5], [-4.23, 4.07, 7.37], [-4.22, -2.43, 8.35], [-4.22, -2.44, 10.32], [-4.22, -2.44, 12.3], [-2.81, 3.23, 13.29], [-4.23, 4.07, 14.23], [-4.27, 3.94, 16.28], [-5.63, 3.26, 6.5], [-5.63, -3.25, 7.37], [-1.41, 2.45, 8.35], [-1.41, 2.44, 10.32], [-1.41, 2.43, 12.31], [-5.63, 3.24, 13.26], [-5.62, -3.26, 14.19], [-5.7, -3.39, 16.26], [-5.63, -1.62, 6.5], [-1.41, 4.07, 7.37], [-2.82, 4.89, 8.35], [-2.81, 4.88, 10.32], [-2.82, 4.87, 12.32], [-5.63, -1.64, 13.26], [-1.4, 4.03, 14.24], [-1.47, 4.07, 16.31], [-1.41, 5.7, 6.5], [-1.41, -0.81, 7.37], [-2.82, 0.01, 8.35], [-2.81, 0.0, 10.32], [-2.82, -0.01, 12.32], [-1.41, 5.68, 13.28], [-1.43, -0.81, 14.24], [-1.43, -0.93, 16.32], [-5.02, -1.92, 29.48], [-3.14, -0.29, 27.75], [-1.26, 1.34, 25.19], [-5.02, -1.91, 23.71], [-1.7, 3.77, 21.86], [-1.19, 1.07, 18.51], [-4.73, -1.57, 18.58], [-2.2, 6.21, 29.48], [-5.96, 2.96, 27.75], [-4.08, 4.59, 25.19], [-2.2, 6.22, 23.71], [-3.14, -0.31, 21.86], [-4.12, 4.58, 20.17], [-2.08, 5.32, 18.34], [-3.61, 2.15, 29.48], [-1.73, 3.77, 27.75], [-5.49, 0.52, 25.19], [-3.61, 2.15, 23.71], [-5.98, 2.99, 21.93], [-5.48, 0.51, 20.3], [-4.33, 2.34, 18.21]], "largest_force_eV_per_A": 0.04}, "notes_on_the_results": {"warnings": ["Bi₄Se₃ has few states at its Fermi level, which its faces, strain or doping can therefore move, and it's calculated without spin–orbit coupling.", "The joined cell has rearranged, moving an atom of Bi in Bi₄Se₃ by 1.5 Å, and another search could end elsewhere.", "The crystals have begun to react or mix, and the values include that. These atoms have lost at least half of their shortest bonds to their own crystal, and are bonded to the other: 1 Bi of Bi₄Se₃ (from Se to Pd)."]}, "run_times": ["structure search with the learned potential PET-MAD and D3 (77 atoms): 259 s on 16 vCPUs (AMD EPYC).", "r²SCAN+rVV10 relaxation of a slab in our DFT code, 7 runs (21 to 77 atoms): 38 to 1,132 s each on 16 vCPUs (Intel Xeon).", "r²SCAN+rVV10 single point of a slab in our DFT code, 3 runs (77 atoms): 249 to 468 s each on 60 vCPUs (AMD EPYC, Intel Xeon).", "r²SCAN+rVV10 single point of a slab in our DFT code, 4 runs (21 to 56 atoms): 92 to 305 s each on 16 vCPUs (Intel Xeon)."]}